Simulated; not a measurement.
{"formula": "BaAgF5", "space_group": "P-1", "property": "Seebeck coefficient against doping and temperature", "of": {"carriers": "holes"}, "method": {"name": "Boltzmann equation at a constant relaxation time, on HSE06's bands with spin–orbit coupling, as our own script fitted them to its levels and r²SCAN's", "program": "The DFT code and BoltzTraP2 26.3.1", "known_error": "In our only tests with gaps over 1 eV in r²SCAN, on three oxides and TiCoSb, whose gaps reach 2.2 eV, it fell short of all 14 measured coefficients, typically by a third."}, "notes": ["BoltzTraP2 interpolated the bands from 312 k-points that symmetry leaves distinct, and misses further points near the edges by about 1 meV.", "Each mass is that of one parabolic band with as many holes and the same conductivity or Seebeck coefficient.", "While one sign of carrier conducts, the coefficient depends on how the relaxation time changes with energy, and not on its length. The second set of values has scattering in proportion to the density of states, which in doped crystals missed measurements by more, nearly always falling short, and sometimes had the wrong sign.", "Doping only moves the Fermi level in the static crystal's bands, which is crude at 10²¹ per cm³. Phonon drag and polarons are left out, and whether the crystal can be so doped or so heated isn't calculated.", "The remaining notes are on the crystal's structure and ground state.", "In our tests on oxides and fluorides of Cu or Ag that is beyond divalent, the gap in r²SCAN was typically 45 to 65% narrower than HSE06's, which may itself be too wide."], "caution": "Some of these results are doubtful; see the notes after them.", "values": {"net_doping_per_cm3": [1e+18, 1e+19, 1e+20, 1e+21], "seebeck_coefficient_microvolt_per_K": {"300 K": [746, 547, 349, 152], "600 K": [783, 584, 386, 183], "900 K": [799, 601, 402, 199]}, "seebeck_coefficient_with_scattering_by_density_of_states_microvolt_per_K": {"300 K": [714, 516, 320, 131], "600 K": [766, 567, 369, 168], "900 K": [788, 589, 390, 188]}, "seebeck_coefficient_by_axis_microvolt_per_K": {"best conducting": {"300 K": [747, 549, 350, 154], "600 K": [783, 584, 385, 182], "900 K": [797, 598, 400, 196]}, "second": {"300 K": [738, 540, 341, 142], "600 K": [774, 576, 377, 174], "900 K": [795, 597, 398, 196]}, "third": {"300 K": [737, 539, 342, 156], "600 K": [830, 632, 434, 243], "900 K": [874, 676, 478, 282]}}, "conductivity_over_relaxation_time_1e18_per_ohm_m_s": {"300 K": [0.0068, 0.068, 0.68, 6.4], "600 K": [0.005, 0.05, 0.49, 4.5], "900 K": [0.0036, 0.036, 0.35, 3.3]}, "conductivity_over_relaxation_time_by_axis_1e18_per_ohm_m_s": {"best conducting": {"300 K": [0.018, 0.18, 1.8, 17], "600 K": [0.013, 0.13, 1.3, 12], "900 K": [0.0093, 0.093, 0.93, 8.5]}, "second": {"300 K": [0.0023, 0.023, 0.22, 2.1], "600 K": [0.0015, 0.015, 0.15, 1.4], "900 K": [0.0011, 0.011, 0.11, 0.96]}, "third": {"300 K": [0.0004, 0.004, 0.04, 0.35], "600 K": [0.00033, 0.0033, 0.033, 0.32], "900 K": [0.00033, 0.0033, 0.033, 0.32]}}, "fermi_level_below_the_valence_band_top_eV": {"300 K": [-0.17, -0.11, -0.05, 0.03], "600 K": [-0.38, -0.27, -0.14, -0.02], "900 K": [-0.62, -0.44, -0.26, -0.07]}, "conductivity_mass_in_electron_masses": {"300 K": [4.1, 4.1, 4.2, 4.4], "600 K": [5.7, 5.7, 5.7, 6.2], "900 K": [7.9, 7.9, 7.9, 8.7]}, "seebeck_mass_in_electron_masses": {"300 K": [7.1, 7.1, 7.0, 6.2], "600 K": [4.7, 4.7, 4.6, 4.1], "900 K": [3.6, 3.6, 3.5, 3.2]}, "highest_power_factor_over_relaxation_time_1e10_W_per_m_K2_s": {"300 K": 15, "600 K": 15, "900 K": 13}, "doping_at_that_power_factor_per_cm3": {"300 K": 7e+20, "600 K": 9e+20, "900 K": 1e+21}, "seebeck_coefficient_at_that_power_factor_microvolt_per_K": {"300 K": 179, "600 K": 197, "900 K": 199}, "gap_of_these_bands_eV": 2.98}, "structure": {"cell": {"a": 4.646, "b": 6.231, "c": 7.628, "alpha": 89.76, "beta": 104.97, "gamma": 91.71}, "sites": [["Ag", "2i", -0.0047, 0.295, 0.1582], ["Ba", "2i", 0.3233, 0.2053, 0.6689], ["F", "2i", 0.2034, 0.9856, 0.3686], ["F", "2i", 0.2179, 0.4937, 0.3455], ["F", "2i", 0.2525, 0.8906, 0.0208], ["F", "2i", 0.2475, 0.3624, -0.0024], ["F", "2i", 0.2719, 0.7484, 0.6883]], "relaxed_in": "r²SCAN", "starting_structure": "a guess, made by putting other elements into another crystal's structure, and relaxing or resizing it with learned potentials"}, "ground_state": {"method": "r²SCAN", "program": "dft", "energy_above_hull_meV_per_atom": 7, "magnetic_order": "none"}, "notes_on_the_results": {"notes": ["The bands are r²SCAN's, corrected by a fit to HSE06's own levels at 44 k-points. Near the edges the fit misses a point that is left out of it by about 4 meV, on average.", "The bands have a gap of 2.98 eV, against a gap of 1.45 eV in r²SCAN with spin–orbit coupling.", "Within 0.3 eV of their top, the valence bands have maxima at the zone-boundary point k = (0.5, 0, 0) (one valley) and at the zone-boundary point k = (0.5, 0, −0.5) (one valley, 0.20 eV lower). Here k is in the reciprocal axes of the conventional cell. Valleys with a barrier of under 15 meV between them count as one.", "The values without an axis are for grains of all orientations side by side. In so low a symmetry the axes are the conductivity's principal ones, which are found anew at each doping and temperature. It can conduct under 5% as well along the third as it does at best, so the coefficient there is of little use.", "The highest power factor is sought among the dopings of 10¹⁷ to 10²¹ per cm³ that give the coefficient the carriers' own sign, and leave the Fermi level within 0.5 eV of the gap. At 900 K it is still rising at one of those limits."]}, "run_times": {"this_property": ["r²SCAN+SOC single point with band energies, 5 runs (14 atoms, 48 k-points): from 19 s (bands at 43 k-points) to 52 s (bands at 114 k-points) on 16 vCPUs, summing to 2.9 min.", "Gaussian-process model of a hybrid's correction to the bands, 3 runs: 2 to 3 s each on 4 vCPUs (AMD EPYC), summing to 7 s.", "HSE06+SOC single point with band energies, 2 runs (14 atoms, 24 k-points, light settings): 69 s (bands at 12 k-points) and 87 s (bands at 18 k-points) on 16 vCPUs (AMD EPYC).", "BoltzTraP2, band interpolation and Boltzmann transport (14 atoms, 11 bands, 312 irreducible k-points): 6 s on 4 vCPUs (AMD EPYC).", "BoltzTraP2, band interpolation and search for valleys (14 atoms, 11 bands, 312 irreducible k-points): 2 s on 4 vCPUs (AMD EPYC).", "Together these used 88 vCPU-minutes."]}}